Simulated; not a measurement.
{"formula": "V5Ru2Rh", "space_group": "I4/mmm", "property": "relaxed structure and formation energy", "method": {"name": "r²SCAN", "program": "dft", "known_error": "On magnetic metals in our tests, it missed measured formation enthalpies by 0.08 eV per atom and volumes by 2% on average. Its competing phases and elements may have used any of our builds. Put on one zero, their energies agreed within 0.13 meV per atom in nine of ten, but about one magnetic run in fifty ended in another state."}, "notes": ["A learned potential took the relaxation's first steps, and DFT finished it. No distortion of lower symmetry was looked for, except any that an order of spins or orbitals brings, so the crystal may be unstable against one.", "The hull is built from a list of measured and predicted phases of these elements, in the same method. Most of those were relaxed by a learned potential and then loosely by DFT, which in a few left the potential's cell as it was.", "In our tests the cohesive energies of 22 transition metals missed by 0.4 eV per atom on average, and a compound carries its elements' errors in proportion.", "The states at the Fermi level are averaged over about 0.1 eV.", "A label such as V1 counts that element's sites, in the structure's order.", "The formation energy is relative to bcc V, hcp Ru and fcc Rh.", "Our list of phases has no other structure of this formula, so none was compared.", "r²SCAN can give a metal moments that are too large, or that the real one lacks, and can choose the wrong order."], "structure": {"cell": {"a": 5.981, "c": 6.009}, "sites": [["V", "2a", 0, 0, 0], ["V", "8f", 0.25, 0.25, 0.25], ["Ru", "4c", 0, 0.5, 0], ["Rh", "2b", 0, 0, 0.5]], "relaxed_in": "r²SCAN", "before_relaxation": {"source": "a calculated one from the Alexandria database", "space_group": "I4/mmm", "cell": {"a": 6.018, "c": 5.998}, "sites": [["V", "2a", 0, 0, 0], ["V", "8f", 0.25, 0.25, 0.25], ["Ru", "4c", 0, 0.5, 0], ["Rh", "2b", 0, 0, 0.5]]}}, "values": {"formation_energy_eV_per_atom": -0.341, "energy_above_hull_meV_per_atom": 50, "cohesive_energy_eV_per_atom": 5.52, "band_gap_eV": 0.0, "states_at_fermi_level_per_eV_per_atom": 0.97, "unenhanced_sommerfeld_coefficient_mJ_per_K2_per_mol_of_atoms": 2.28, "density_g_per_cm3": 8.65, "volume_Å3_per_atom": 13.43, "magnetic_order": "ferrimagnetic", "kind_of_order_is_decided_in_this_method": true, "net_moment_μB_per_formula_unit": 1.89, "dimensions_of_bonding": 3, "is_polar": false, "nearest_neighbours_Å": {"V–Rh": 2.59, "V–Ru": 2.59, "V–V": 2.59}, "neighbours": {"V1": "8 V at 2.59 Å, 4 Ru at 2.99 Å and 2 Rh at 3.00 Å", "V2": "8 V (2 at 2.59, 4 at 2.99 and 2 at 3.00 Å), 2 Rh at 2.59 Å and 4 Ru at 2.59 Å", "Ru": "10 V (8 at 2.59 and 2 at 2.99 Å), 2 Rh at 2.99 Å and 2 Ru at 3.00 Å", "Rh": "10 V (8 at 2.59 and 2 at 3.00 Å) and 4 Ru at 2.99 Å"}, "lowest_mixture_of_other_formulas": [{"formula": "V2Ru", "space_group": "I4/mmm", "share_of_atoms": 0.75, "formation_energy_eV_per_atom": -0.374, "structure_is_from": "OQMD"}, {"formula": "VRh", "space_group": "Cmmm", "share_of_atoms": 0.25, "formation_energy_eV_per_atom": -0.442, "structure_is_from": "the Materials Project"}], "energy_above_that_mixture_meV_per_atom": 50}, "run_times": {"relaxation_and_ground_state": ["The learned potential PET-OMat, first guess at the structure, which DFT may not use (8 atoms): 7 s on 4 vCPUs (AMD EPYC).", "r²SCAN single point (8 atoms, 5×5×5 k-mesh, spin-polarised): 21 s on 4 vCPUs (AMD EPYC).", "r²SCAN relaxation (8 atoms, 7×7×7 k-mesh, spin-polarised, 5 steps): 12 s on 16 vCPUs (AMD EPYC).", "r²SCAN single point, 6 runs (8 atoms): from 6 s (8×8×8 k-mesh, light settings) to 18 s (864 k-points, spin-polarised) on 4 vCPUs (AMD EPYC), summing to 69 s.", "r²SCAN single point, 8 runs (spin-polarised, light settings): from 11 s (8 atoms, 8×8×8 k-mesh) to 24 s (16 atoms, 256 k-points) on 16 vCPUs (AMD EPYC), summing to 2.3 min.", "r²SCAN single point with band energies (8 atoms, 864 k-points, bands at 197 k-points, spin-polarised): 16 s on 16 vCPUs (AMD EPYC).", "Together these used 50 vCPU-minutes."]}}